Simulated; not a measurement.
{"formula": "Ni0.5Mn0.5WO4", "space_group": "P2/c", "property": "random alloy", "of": {"alloy": "Ni1-xMnxWO4", "x": 0.5}, "method": {"name": "r²SCAN+U (U = 1.7 eV on Mn, 2.4 eV on Ni and 3 eV on W) on a special quasirandom cell of 96 atoms, at 0 K and without the entropy of mixing; the gap is HSE06's without spin–orbit coupling, from that cell's highest filled level to its lowest empty one", "program": "The DFT code, and icet 4.0 for the arrangement", "known_error": "In our tests on 44 magnetic insulators of 3d metals, HSE06 missed the measured gap, mostly an edge of absorption, by 0.7 eV on average, and was usually too wide."}, "notes": ["The gap is that of one small arrangement, whose outermost levels may lie on a few atoms, so it can differ in a larger cell.", "In our tests two codes' mixing energies differed by up to 1.3 meV per atom, which here would be 0.03 eV in the interaction parameter.", "r²SCAN+U can choose the wrong magnetic order for an end member, or give one to a crystal that really has none.", "The distances are means over each shared site's 6 nearest atoms.", "The formation energy is relative to Mn's fitted energy, Ni's fitted energy, W's fitted energy and O₂'s fitted energy."], "structure": {"cell": {"a": 4.71, "b": 5.72, "c": 4.96, "beta": 90.53}, "sites": [[{"Ni": 0.5, "Mn": 0.5}, "2e", 0, 0.1685, 0.25], ["W", "2f", 0.5, 0.6797, 0.25], ["O", "4g", 0.2447, 0.1246, 0.6012], ["O", "4g", 0.2853, 0.3942, 0.0632]], "relaxed_in": "r²SCAN+U", "starting_structure": "one between the relaxed NiWO4 and MnWO4, both begun in the structure of NiWO4, which is a measured one from the Crystallography Open Database"}, "values": {"band_gap_eV": 3.04, "mixing_energy_meV_per_atom": 4.6, "interaction_parameter_eV_per_shared_site": 0.11, "formation_energy_eV_per_atom": -2.093, "net_spin_moment_μB_per_atom": 0.0, "mean_sizes_of_spin_moments_in_atomic_spheres_μB": {"Mn": 4.14, "Ni": 1.71}, "density_g_per_cm3": 7.57, "volume_Å3_per_atom": 11.14, "volume_above_vegards_law_percent": -0.2, "mean_nearest_neighbour_distances_Å": {"Ni–O": 2.08, "Mn–O": 2.15}}, "ground_state": {"method": "r²SCAN+U", "program": "dft", "energy_above_hull_meV_per_atom": 5}, "notes_on_the_results": {"notes": ["The cell's spins were started in the antiferromagnetic order that was found for MnWO4. No other start was tried, so a lower state may exist, and a real alloy's spins may be disordered. The mixing energy is taken from each end member's own lowest state, which for NiWO4 is antiferromagnetic.", "The structure is the supercell's average, in NiWO4's symmetry, and the atoms lie up to 0.08 Å from its sites. A learned potential took the relaxation's first steps, and DFT finished it."]}, "run_times": {"this_property": ["r²SCAN+U single point, 15 runs: from 8 s (12 atoms, 72 k-points, light settings) to 84 s (24 atoms, 150 k-points, spin-polarised) on 4 vCPUs, summing to 5.2 min.", "r²SCAN+U single point, 6 runs (24 atoms, spin-polarised, light settings): from 7 s (36 k-points) to 10 s (45 k-points) on 16 vCPUs (AMD EPYC), summing to 53 s.", "r²SCAN+U relaxation (12 atoms, 72 k-points, spin-polarised, 7 steps): 41 s on 4 vCPUs (Intel Xeon Platinum 8488C).", "r²SCAN+U single point with band energies, 3 runs (24 atoms, spin-polarised): from 61 s (150 k-points, bands at 26 k-points) to 69 s (24 k-points, bands at 15 k-points) on 4 vCPUs, summing to 3.3 min.", "r²SCAN+U+SOC single point with band energies (24 atoms, 24 k-points, bands at 15 k-points): 99 s on 16 vCPUs (AMD EPYC).", "The learned potential PET-OMat, first guess at the structure, which DFT may not use (12 atoms): 6 s on 4 vCPUs (AMD EPYC).", "r²SCAN+U single point, 13 runs (spin-polarised): from 10 s (12 atoms, 72 k-points, light settings) to 39 s (24 atoms, 32 k-points, light settings) on 4 vCPUs (Intel Xeon), summing to 5.0 min.", "r²SCAN+U single point, 8 runs (spin-polarised): from 7 s (24 atoms, 36 k-points, light settings) to 18 min (96 atoms, 4×4×4 k-mesh) on 16 vCPUs (Intel Xeon), summing to 20 min.", "r²SCAN+U relaxation, 2 runs (spin-polarised): 25 s (12 atoms, 72 k-points, 7 steps) and 2.8 min (96 atoms, 8 k-points, 6 steps) on 16 vCPUs (Intel Xeon).", "r²SCAN+U single point with band energies, 6 runs (spin-polarised): from 24 s (24 atoms, 150 k-points, bands at 25 k-points) to 14 min (96 atoms, 4×4×4 k-mesh, bands at 36 k-points) on 16 vCPUs (Intel Xeon), summing to 37 min.", "The learned potential PET-OMat, relaxations of the shaken end members, with the choice of their supercell (96 atoms): 46 s on 4 vCPUs (AMD EPYC).", "icet and the learned potential PET-OMat, search for a special quasirandom structure, and its relaxation to start DFT from (96 atoms): 37 s on 4 vCPUs (AMD EPYC).", "HSE06 single point with band energies (96 atoms, 8 k-points, bands at 3 k-points, spin-polarised): 11 min on 32 vCPUs (Intel Xeon).", "Together these used 24 vCPU-hours.", "Of these, the runs added for a random alloy's supercell (methods run: r²SCAN+U, a learned potential, HSE06) used 23 vCPU-hours.", "A calculation may also rest on runs that weren't added for it.", "Its runs, timed or not, include those on its pure end members."]}}